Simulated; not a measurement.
{"formula": "LaY14In", "space_group": "Amm2", "property": "plasma frequency and Fermi velocity", "method": {"name": "r²SCAN", "program": "The DFT code and BoltzTraP2 26.3.1", "known_error": "In our tests on 28 metals, its plasma frequencies missed the measured ones by 13% in the median and were mostly too high, most of all in the magnets Fe and FeSn, at 1.7 and 2.6 times the measured."}, "notes": ["BoltzTraP2 interpolated the bands from 200 irreducible k-points. The sums over the Fermi surface are at 300 K, without spin–orbit coupling. The plasma frequency is Drude's, unscreened. All electrons are taken to have one mean free path λ, which isn't calculated. Correlations that make electrons heavier are left out.", "These are the figures of the magnetic order that is given, and can change much with that order.", "The remaining notes are on the crystal's structure and ground state.", "r²SCAN can give a metal moments that are too large, or that the real one lacks, and can choose the wrong order."], "caution": "The crystal's structure or ground state is in some doubt; see the notes after the results.", "values": {"plasma_frequency_eV": 1.08, "rms_fermi_velocity_1e5_m_per_s": 1.26, "resistivity_times_mean_free_path_1e-16_ohm_m2": 58.8, "lowest_plasma_frequency_eV": 1.02, "highest_plasma_frequency_eV": 1.14, "resistivity_times_mean_free_path_along_best_axis_1e-16_ohm_m2": 52.6, "resistivity_times_mean_free_path_along_worst_axis_1e-16_ohm_m2": 66.9, "spin_polarisation_of_current_percent": 1}, "structure": {"cell": {"a": 11.061, "b": 8.518, "c": 11.144}, "sites": [["La", "2a", 0, 0, 0], ["Y", "2b", 0.5, 0, -0.0326], ["Y", "2b", 0.5, 0, 0.4139], ["Y", "4c", 0.2751, 0, 0.1952], ["Y", "4c", 0.222, 0, 0.7583], ["Y", "4d", 0, 0.2921, 0.7608], ["Y", "4e", 0.5, 0.2027, 0.6948], ["Y", "8f", 0.2446, 0.2058, 0.4775], ["In", "2a", 0, 0, 0.5411]], "relaxed_in": "r²SCAN", "starting_structure": "a calculated one from the Alexandria database"}, "ground_state": {"method": "r²SCAN", "program": "dft", "energy_above_hull_meV_per_atom": 66, "magnetic_order": "ferrimagnetic", "kind_of_order_is_decided_in_this_method": false}, "notes_on_the_results": {"notes": ["The plasma frequency is 1.14 eV along a, 1.06 along c and 1.02 along b, with a root mean square of 1.08.", "The resistivity times λ is 52.6 × 10⁻¹⁶ Ω m² along a, 58.8 along c and 66.9 along b, with a harmonic mean of 58.8.", "The mean plasma frequency is 0.76 eV for the majority spin and 0.76 eV for the minority spin, which add in squares. In these sums the two spins have 0.43 and 0.49 states per eV and atom, with root-mean-square velocities of 1.30 and 1.22 × 10⁵ m/s. With one relaxation time, the current's spin polarisation is 1%, in favour of the majority spin.", "The remaining notes are on the crystal's structure and ground state.", "The crystal's relaxation moved far from the starting structure.", "Started from a learned potential's guess instead, DFT relaxes the crystal into another form, with space group Amm2 and 32.67 Å³ per atom, which is 32 meV per atom lower, and which the energy above the hull doesn't count.", "The magnetic order is undecided, since the runs disagree on how the lowest states rank."]}, "run_times": {"this_property": ["r²SCAN single point with band energies, 5 runs (16 atoms, 192 k-points, spin-polarised): from 72 s (bands at 82 k-points) to 7.0 min (bands at 320 k-points) on 16 vCPUs, summing to 14 min.", "BoltzTraP2, band interpolation and Boltzmann transport, 3 runs (16 atoms, 25 bands): from 3 s (82 irreducible k-points) to 4 s (200 irreducible k-points) on 4 vCPUs (AMD EPYC), summing to 11 s.", "Together these used 3.8 vCPU-hours."]}}